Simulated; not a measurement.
{"formula": "InF3", "space_group": "R-3c", "property": "the band gap in LAK, TASK, mTASK or HLE17, semilocal stand-ins for a hybrid", "method": {"name": "a meta-GGA made for gaps, starting from the crystal as relaxed in r²SCAN", "program": "VASP 6.6.1", "settings": {"functional": "TASK"}, "run_in": "TASK", "in_general": "Each meta-GGA is self-consistent on the ground state's structure and magnetic order, without spin–orbit coupling. In our tests against measured gaps, mean errors for s–p semiconductors and wide-gap insulators were: TASK +0.1 and −0.5 eV, mTASK +0.4 and +0.5, LAK −0.2 and −2.4, HLE17 −0.3 and −1.7, and r²SCAN −0.6 and −2.5. All were low for oxides with empty d shells, and TASK averaged −0.7 in oxides and fluorides. VASP gives the levels, and our own scripts find the band edges. Any check in GPAW calls Libxc through a wrapper of our own for LAK and HLE17, and makes some of its PAW files afresh."}, "values": {"band_gap_in_TASK_in_eV": 6.82, "excess_of_the_least_direct_gap_over_the_band_gap_in_TASK_in_eV": 0.04}, "structure": {"cell": {"a": 5.296, "c": 14.602}, "sites": [["In", "6b", 0, 0, 0], ["F", "18e", 0.3671, 0, 0.25]], "relaxed_in": "r²SCAN", "starting_structure": "a measured one from the Crystallography Open Database"}, "notes_on_the_results": {"notes": ["Band gap in TASK, by VASP, on the structure that r²SCAN gave: 6.82 eV, indirect, from the zone-boundary point k = (0, 0.5, 1) to Γ. The least direct gap is 6.85 eV, at Γ. Here k is in the reciprocal axes of the conventional cell.", "Band gap in r²SCAN itself, by our DFT code in the ground state: 5.13 eV, indirect, from the zone-boundary point k = (0, 0.5, 1) to Γ."]}, "run_times": {"this_calculation": ["VASP, TASK ground state and band-edge search (8 atoms, 108 k-points): 3.3 min on 16 vCPUs (AMD EPYC)."]}}